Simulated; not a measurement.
{"formula": "Ra2AcUO6", "space_group": "Fm-3m", "property": "relaxed structure and formation energy", "method": {"name": "r²SCAN+U (U = 1 eV on uranium)", "program": "dft", "known_error": "On oxides and halides of Ce and uranium in our tests, it missed measured formation enthalpies by 0.04 eV per atom on average."}, "notes": ["DFT took every step of the relaxation. No distortion of lower symmetry was looked for, except any that an order of spins or orbitals brings, so the crystal may be unstable against one.", "The values with spin–orbit coupling rest on a further run, with no atom moved and the spins started along c. All the others leave it out.", "The hull is built from a list of measured and predicted phases of these elements, in the same method. Most of those were relaxed by a learned potential and then loosely by DFT, which in a few left the potential's cell as it was.", "The energies of the metals with a U, and of O₂, F₂ and Cl₂, each have a shift that is fitted to measured formation enthalpies.", "The formation energy is relative to bcc Ra, fcc Ac, uranium's fitted energy and O₂'s fitted energy.", "Our list of phases has no other structure of this formula, so none was compared.", "Nearly all the compounds of Ra from which the hull is built are copies of like elements' compounds, so a missing competing phase is likelier than usual.", "The moments on uranium are the spins alone, without the orbital moment, which opposes the spin and is usually as large or larger. The real moments on uranium, and their order, may be quite different, or they may vanish.", "Its gap is called direct or indirect in the zone of the magnetic cell, which is twice as large as the crystal's primitive cell and folds its bands.", "The formation energy isn't corrected for spin–orbit coupling.", "In our tests on UO₂, CeO₂ and CeF₃, the gap in r²SCAN+U was about 1 to 3 eV too narrow (against the measured gaps in Chen and Kaltsoyannis, J. Phys. Chem. C 126, 11426, 2022; Lukens et al., Chemical Science, 2023; and Itoh et al., Journal of Luminescence, 2009).", "With spin–orbit coupling a gap in r²SCAN+U is usually too narrow, so it needn't be nearer the real one than the gap without.", "r²SCAN+U can choose the wrong magnetic order, or give one to a crystal that really has none."], "caution": "Some of these results are doubtful; see the notes after them.", "values": {"formation_energy_eV_per_atom": -3.385, "energy_above_hull_meV_per_atom": 0, "band_gap_eV": 2.62, "gap_is_direct": false, "least_direct_gap_eV": 2.63, "density_g_per_cm3": 8.7, "volume_Å3_per_atom": 19.33, "magnetic_order": "antiferromagnetic", "kind_of_order_is_decided_in_this_method": true, "net_moment_μB_per_formula_unit": 0.0, "band_gap_with_spin_orbit_eV": 2.49, "dimensions_of_bonding": 3, "is_polar": false, "nearest_neighbours_Å": {"U–O": 2.15, "Ac–O": 2.44, "Ra–O": 3.25}, "neighbours": {"Ra": "12 O at 3.25 Å [RaO₁₂ cuboctahedron]", "Ac": "6 O at 2.44 Å [AcO₆ octahedron]", "U": "6 O at 2.15 Å [UO₆ octahedron]", "O": "1 U at 2.15 Å, 1 Ac at 2.44 Å and 4 Ra at 3.25 Å"}, "shortest_distances_of_other_pairs_Å": {"Ra–Ac": 3.97, "Ra–U": 3.97}, "lowest_mixture_of_other_formulas": [{"formula": "Ra17U11O42", "space_group": "P-1", "share_of_atoms": 0.438, "formation_energy_eV_per_atom": -3.324, "structure_is_by_analogy": true}, {"formula": "Ra3UO6", "space_group": "P2_1/c", "share_of_atoms": 0.312, "formation_energy_eV_per_atom": -3.179, "structure_is_by_analogy": true}, {"formula": "Ac2O3", "space_group": "P-3m1", "share_of_atoms": 0.25, "formation_energy_eV_per_atom": -3.688, "structure_is_from": "the Materials Project"}], "energy_above_that_mixture_meV_per_atom": -16}, "structure": {"cell": {"a": 9.178}, "sites": [["Ra", "8c", 0.25, 0.25, 0.25], ["Ac", "4a", 0, 0, 0], ["U", "4b", 0.5, 0.5, 0.5], ["O", "24e", 0.2655, 0, 0]], "relaxed_in": "r²SCAN+U (U = 1 eV on uranium)", "before_relaxation": {"source": "a guess, made by putting other elements into another crystal's structure, with its cell estimated from like compounds, by learned potentials and a fit to DFT's volumes", "space_group": "Fm-3m", "cell": {"a": 9.178}, "sites": [["Ra", "8c", 0.25, 0.25, 0.25], ["Ac", "4a", 0, 0, 0], ["U", "4b", 0.5, 0.5, 0.5], ["O", "24e", 0.2653, 0, 0]]}}, "notes_on_the_results": {"notes": ["The lowest orders that were compared lie within 1 meV per magnetic atom of each other, so in this method the crystal would order only below about 10 K, if at all, unless other pairs of spins couple more strongly.", "Through its 12 O, Ra shares faces with 6 Ra, 4 Ac and 4 U, and corners with 12 Ra. Through its 6 O, Ac shares faces with 8 Ra, and corners with 6 U. Through its 6 O, U shares faces with 8 Ra, and corners with 6 Ac.", "The relaxed crystal is itself among the listed phases, one built by analogy with a form of Ba₂LaUO₆.", "Radium, actinium and uranium have no stable isotopes, so this crystal is radioactive.", "Occupations of the f shells' natural orbitals, out of 1 for each spin, with U = 1 eV on uranium: U, majority 1.00, 0.24 × 3, 0.08 × 3 and minority 0.18 × 3, 0.08 × 3, 0.00. These 5f orbitals are found without spin–orbit coupling, which would mix them, so the real states are combinations of them.", "The electrons with a U may settle in several states, and this is the lowest that a search found in this cell."]}, "run_times": {"relaxation_and_ground_state": ["r²SCAN+U single point, 10 runs: from 7 s (10 atoms, 3×3×3 k-mesh, light settings) to 37 s (20 atoms, 32 k-points, spin-polarised, light settings) on 4 vCPUs (Intel Xeon), summing to 4.1 min.", "r²SCAN+U single point (20 atoms, 108 k-points, spin-polarised): 30 s on 16 vCPUs (Intel Xeon).", "r²SCAN+U search for the lowest filling of the orbitals, 2 runs (16 k-points, spin-polarised, light settings): 32 s (20 atoms) and 82 s (10 atoms) on 4 vCPUs (Intel Xeon).", "r²SCAN+U relaxation (10 atoms, 4×4×4 k-mesh, spin-polarised, 4 steps): 59 s on 4 vCPUs (Intel Xeon).", "r²SCAN+U single point with band energies, 3 runs (20 atoms, spin-polarised): from 13 s (108 k-points, bands at 11 k-points) to 59 s (108 k-points, bands at 40 k-points) on 16 vCPUs, summing to 90 s.", "r²SCAN+U+SOC single point with band energies, 2 runs (20 atoms, 25 k-points): 3.3 min (bands at 10 k-points) and 11 min (with a search for the band edges over many further k-points) on 16 vCPUs.", "Together these used 4.7 vCPU-hours."]}}